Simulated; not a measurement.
{"formula": "Fe2CoGa", "space_group": "F-43m", "property": "relaxed structure and ground state", "method": {"name": "vdW-DF3-opt2", "program": "VASP 6.6.1", "in_general": "The crystal is relaxed with density functional theory in VASP, a plane-wave PAW code, using vdW-DF3-opt2, a nonlocal van der Waals functional, with spin. DFT starts from a learned potential's guess (PET-MAD or PET-OMat) where that lies near the starting structure, and from the starting structure too where the guess goes far. A few collinear magnetic orders are tried wherever a moment survives, and the relaxation keeps the starting symmetry unless such an order lowers it. All this is at 0 K, for perfectly ordered crystals, without zero-point energy, spin–orbit coupling or a Hubbard U. VASP gives the energies, forces and stresses, and our own optimiser moves the atoms and the cell, with the stress corrected for the finite cutoff.", "caveats": ["This functional's exchange is a GGA's, which makes a magnetic insulator's gap far too narrow, or closes it. In our test rev-vdW-DF2 gave NiCl₂ 1.0 eV, where HSE06 gave 4.2."]}, "notes": ["This functional's exchange is a GGA's, which makes a magnetic insulator's gap far too narrow, or closes it. In our test rev-vdW-DF2 gave NiCl₂ 1.0 eV, where HSE06 gave 4.2."], "structure": {"cell": {"a": 5.677}, "sites": [["Fe", "4a", 0, 0, 0], ["Fe", "4c", 0.25, 0.25, 0.25], ["Co", "4b", 0.5, 0.5, 0.5], ["Ga", "4d", 0.75, 0.75, 0.75]], "relaxed_in": "vdW-DF3-opt2", "starting_structure": "a calculated one from the Materials Project", "before_relaxation": {"space_group": "F-43m", "cell": {"a": 5.711}, "sites": [["Fe", "4a", 0, 0, 0], ["Fe", "4c", 0.25, 0.25, 0.25], ["Co", "4b", 0.5, 0.5, 0.5], ["Ga", "4d", 0.75, 0.75, 0.75]]}}, "values": {"volume_Å3_per_atom": 11.44, "density_g_per_cm3": 8.72, "formation_energy_eV_per_atom": -0.138, "band_gap_eV": 0.0, "magnetic_order": "ferromagnetic", "net_spin_moment_μB_per_formula_unit": 5.06, "largest_atomic_spin_moment_μB": 2.55}, "notes_on_the_results": {"notes": ["Relaxed Fe₂CoGa: space group F-43m, 4 atoms in the primitive cell, 11.44 Å³ per atom, 8.72 g/cm³", "Neighbours: Fe1 has 4 Fe at 2.46 Å, 4 Ga at 2.46 Å and 6 Co at 2.84 Å. Fe2 has 4 Fe at 2.46 Å, 4 Co at 2.46 Å and 6 Ga at 2.84 Å. Co has 10 Fe (4 at 2.46 and 6 at 2.84 Å) and 4 Ga at 2.46 Å. Ga has 4 Co at 2.46 Å and 10 Fe (4 at 2.46 and 6 at 2.84 Å).", "Formation energy: −0.138 eV per atom, from ferromagnetic bcc Fe (space group Im-3m), ferromagnetic hcp Co (space group P6_3/mmc) and α-Ga (space group Cmce).", "Magnetism: ferromagnetic, with a net moment of 5.06 μB per formula unit (μ₀M = 1.290 T). The moments within atomic spheres, whose radii are about 0.4 of each atom's shortest bond and so grow with it, are Fe1 1.63, Fe2 2.55, Co 1.06, Ga −0.05 μB.", "This is the lowest state found from 17 collinear starts. On the structure relaxed from parallel spins, rougher runs with fewer k-points give the states these energies in meV per Fe or Co atom, by the share of pairs that are opposed: parallel, 0; 1/4 of Fe1–Fe2 at 2.46 Å and 1/3 of Co–Fe1 at 2.84 Å (0.8 μB on Co), +79; 1/4 of Fe1–Fe2 at 2.46 Å and half of Co–Fe1 at 2.84 Å (0.8 μB on Co), +84. With each relaxed and with the full k-points, the best other state lies 82 meV per Fe or Co atom higher. The list leaves out further states, from +120 up.", "Band gap (vdW-DF3-opt2): none, so it is a metal. The density of states at the Fermi level, averaged over about 0.1 eV, is 0.82 per eV per atom. Its spin polarisation is 43%, in favour of the minority spin."]}, "run_times": {"this_calculation": ["The learned potential PET-OMat, first guess at the structure, which DFT may not use (4 atoms): 11 s on 4 vCPUs (AMD EPYC).", "VASP, vdW-DF3-opt2 single point, 20 runs: from 22 s (4 atoms, 5×5×5 k-mesh, spin-polarised, light settings) to 48 min (8 atoms, 256 k-points, spin-polarised, light settings) on 16 vCPUs, summing to 2.4 h.", "VASP, vdW-DF3-opt2 single point (16 atoms, 128 k-points, spin-polarised, light settings): 11 min on 32 vCPUs (Intel Xeon).", "The learned potential PET-OMat, finite-difference Hessian to precondition DFT's relaxation, 6 runs: from 7 s (4 atoms) to 9 s (8 atoms) on 4 vCPUs, summing to 46 s.", "VASP, vdW-DF3-opt2 relaxation, 6 runs (spin-polarised, 3 steps): from 1.7 min (4 atoms, 432 k-points) to 12 min (8 atoms, 500 k-points) on 16 vCPUs, summing to 40 min.", "VASP, vdW-DF3-opt2 single point with band energies (4 atoms, 13×13×13 k-mesh, bands at 96 k-points, spin-polarised): 93 s on 16 vCPUs (AMD EPYC).", "Together these used 55 vCPU-hours."]}}